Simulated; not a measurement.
{"property": "how strain changes a hop's barrier", "host": "zinc-blende GaSb", "formula": "GaSb", "defect": "Zr on a site of Ga paired with a vacancy of Ga", "symbol": "Zr_Ga–v_Ga", "method": "Plane-wave PAW DFT, in a supercell of 256 sites with one k-point away from Γ, Gaussian smearing of 0.01 eV and no symmetry, at 0 K and without vibrations, dispersion or spin–orbit coupling. The starts are the lowest form and the highest saddle of the lowest path for long-range travel that a search with elastic bands had found in r²SCAN, without strain and with an older build. That path keeps the vacancy within 6.0 Å of the guest. r²SCAN relaxed the atoms to 0.005 eV/Å without strain, and to 0.01 at each strain of the series. The saddle, to twice those forces, came from a minimum-mode search that tested its curvature and order once but not its ends, and was mostly followed by relaxations across that mode and our own Newton steps along it. HSE06, PBEsol and DD-r²SCAN each moved the atoms again, without strain. Each method has its own lattice and elastic constants, and its cutoff's middle is 450 eV in r²SCAN, 390 eV in HSE06, 390 eV in PBEsol and 450 eV in DD-r²SCAN. DD-r²SCAN is a dielectric-dependent global hybrid on r²SCAN, whose 6.5% of exact exchange is the inverse of r²SCAN's optical permittivity. Each relaxed cell was searched for lower electronic states. A strained one starts from the unstrained structure and magnetic order, so another form may come lower under strain. Dipoles come from the stress less the perfect supercell's, averaged over the defect's own symmetry. Charged formation energies have Kumagai and Oba's correction, with r²SCAN's static permittivity and its slope in the strain. Their dipoles take the band edge's own slope, in place of the program's estimated offset. A barrier is a plain difference of energies.", "known_error": "This kind missed its check against measurements. The main methods missed five measured migration volumes, all small, by 93% of their mean size on average. Only one was in a host with a gap, germanium, where r²SCAN has the right sign but over twice the size. No saddle's anisotropy was checked. A migration volume can depend on the supercell's size, mostly in oxides and Ge. In r²SCAN a larger supercell changed 13 of 77 migration volumes by over 10% and 0.5 Å³, with a median of 19% among those. Ten of them were among the 32 in oxides, and two among the five in Ge.", "definitions": "Strain and stress are positive in tension. The conventional cell's a lies along x and its b in the plane of x and y, and tensors are listed as xx, yy, zz, yz, xz and xy. The elastic dipole is minus the formation energy's slope in the strain, with the atoms' chemical potentials fixed. The relaxation volume is that energy's slope in the pressure, where 1 Å³ is 6.24 meV/GPa. It's the crystal's change of volume at a fixed number of sites. An atom's listed neighbours are only its nearest, and may leave out bonds that are over about a tenth longer. So these volumes and the series leave out the new site that a vacancy's atom may take elsewhere, which its formation volume and enthalpy would include. A charged defect's values depend on where its electrons go, and have the Fermi level tied to the valence band's top unless they name the conduction band. Where a strain splits either edge, dipoles and slopes take its mean. The barrier is the saddle's energy over the lowest form's, which needn't lie beside it, and leaves out the defect's formation. The migration dipole is the saddle's less the mean over the lowest form's orientations, and a positive migration volume means that pressure raises the barrier. Under biaxial strain the crystal is a film on the named plane with a free face, and under uniaxial stress a bar along the named direction with free sides, both by linear elasticity. Slopes are for the printed orientation under each equivalent plane or direction. The series takes at each sign the one that lowers the energy most, as if the defect could turn, and does so for the form and the saddle separately, so it gives the easiest copy of this hop, which needn't be enough for long-range travel. The barrier's slopes hold only while a strain splits the lowest form's orientations by less than kT.", "notes": ["Another path's top lay within 0.15 eV of this saddle, and could come lower under strain.", "This charge needn't be the stable one at a given Fermi level.", "PBEsol has no value for the saddle, since an atom moved 0.51 Å from r²SCAN's structure.", "In r²SCAN the search for lower electronic states lowered the saddle by 0.08 eV, and the values are for that lower state."], "host_crystal": {"space_group": "F-43m", "a_b_c_Å": {"r²SCAN": [6.132, 6.132, 6.132], "HSE06": [6.141, 6.141, 6.141], "PBEsol": [6.111, 6.111, 6.111], "DD-r²SCAN": [6.122, 6.122, 6.122]}, "volume_per_atom_Å3": {"r²SCAN": 28.82, "HSE06": 28.94, "PBEsol": 28.53, "DD-r²SCAN": 28.68}, "bulk_modulus_GPa": {"r²SCAN": 54, "HSE06": 54, "PBEsol": 48, "DD-r²SCAN": 55}, "elastic_constants_in_r²SCAN_GPa": {"C11": 87, "C12": 37, "C44": 44}, "band_gap_eV": {"r²SCAN": 0.42, "HSE06": 0.73, "DD-r²SCAN": 0.73}, "gap_under_pressure_meV_per_GPa": {"r²SCAN": 141.1, "HSE06": 153.1, "DD-r²SCAN": 145.1}}, "lowest_form": {"charge": -2, "net_spin_μB": 0, "structure_in_r²SCAN": {"point_group_within_0.04_Å": "mm2", "in_words": "One Zr lies between the sites, with 1 Sb at 2.77 Å, 2 Ga at 2.95 Å, 4 Sb at 2.96 Å and 1 Sb at 3.25 Å. A site of Ga, which in the perfect crystal has 4 neighbours at a mean 2.65 Å, is empty, with 1 Sb at 2.30 Å and 3 Sb at 2.50 to 2.62 Å from its middle. A second has the same distances. The host's other largest moves are Sb by 0.35 Å and Sb by 0.35 Å.", "nearest_atoms_Å": ["Zr 0.00 0.00 0.86", "Sb -2.86 -2.86 -1.77", "Sb 2.86 2.86 -1.76", "Sb 0.08 2.96 1.01", "Sb -2.96 -0.08 1.01", "Sb 2.96 0.08 1.01", "Sb -0.08 -2.96 1.01", "Sb 0.00 0.00 -1.91", "Ga -1.66 1.66 2.65", "Ga 1.66 -1.66 2.65", "Sb 0.00 0.00 4.11"]}, "Bader_charges_and_volumes_in_r²SCAN": "Zr +1.55 e and 16.5 Å³; the perfect host's Ga +0.38 e and 20.9 Å³; the perfect host's Sb -0.38 e and 36.8 Å³", "elastic_dipole_eV": {"r²SCAN": [-8.0, -8.0, -7.1, 0.0, 0.0, -0.3], "HSE06": [-8.5, -8.5, -7.7, 0.0, 0.0, -0.4], "DD-r²SCAN": [-7.8, -7.8, -6.8, 0.0, 0.0, -0.4]}, "relaxation_volume_Å3": {"r²SCAN": -23.0, "HSE06": -24.7, "DD-r²SCAN": -21.7}, "relaxation_volume_with_the_Fermi_level_at_the_conduction_band_Å3": {"r²SCAN": -68.2, "HSE06": -73.7, "DD-r²SCAN": -68.2}}, "saddle": {"charge": -2, "net_spin_μB": 0, "structure_in_r²SCAN": {"point_group_within_0.04_Å": "m", "in_words": "One Zr has 4 Sb at 2.77 to 2.93 Å and 1 Ga at 2.81 Å, and lies 0.31 Å from a site of Ga, which in the perfect crystal has 4 neighbours at a mean 2.65 Å. One Ga lies between the sites, with 1 Sb at 2.65 Å, 1 Zr at 2.81 Å and 2 Sb at 2.88 Å. A site of Ga, which in the perfect crystal has 4 neighbours at a mean 2.65 Å, is empty, with 1 Sb at 2.23 Å, 2 Sb at 2.59 to 2.60 Å and 1 Sb at 2.76 Å from its middle. A second has the same distances. The host's other largest moves are Sb by 0.43 Å, Sb by 0.43 Å and Ga by 0.37 Å. The largest moments, in μB, are 0.52 on Sb, -0.12 on Sb and -0.12 on Sb.", "nearest_atoms_Å": ["Zr -1.05 -1.90 -1.05", "Ga 0.41 0.01 0.41", "Sb -2.49 2.28 3.11", "Sb 3.11 2.28 -2.49", "Sb 0.41 -0.42 -2.87", "Sb -2.87 -0.42 0.42", "Sb 0.38 -0.58 3.23", "Sb 3.23 -0.58 0.38", "Sb 0.34 2.65 0.34", "Sb 0.50 -3.71 0.50", "Sb -2.72 -3.63 -2.72", "Ga 2.10 -2.25 2.10"]}, "Bader_charges_and_volumes_in_r²SCAN": "Zr +1.48 e and 19.0 Å³; Ga +0.17 e and 21.5 Å³", "elastic_dipole_eV": {"r²SCAN": [-3.4, -0.7, -3.4, -2.7, 5.3, -2.7], "HSE06": [-3.7, -0.9, -3.7, -2.7, 5.3, -2.7], "DD-r²SCAN": [-3.1, -0.3, -3.1, -2.8, 5.3, -2.8]}, "relaxation_volume_Å3": {"r²SCAN": -7.5, "HSE06": -8.3, "DD-r²SCAN": -6.4}, "relaxation_volume_with_the_Fermi_level_at_the_conduction_band_Å3": {"r²SCAN": -52.7, "HSE06": -57.3, "DD-r²SCAN": -52.9}}, "hop": {"largest_moves_between_its_ends": "Ga by (3.0, 0.0, -3.0) Å", "barrier_eV": {"r²SCAN": 1.79, "HSE06": 1.9, "DD-r²SCAN": 1.84}, "migration_dipole_eV": {"r²SCAN": [4.3, 6.9, 4.3, -2.7, 5.3, -2.7], "HSE06": [4.5, 7.3, 4.5, -2.7, 5.3, -2.7], "DD-r²SCAN": [4.3, 7.2, 4.3, -2.8, 5.3, -2.8]}, "migration_volume_Å3": {"r²SCAN": 15.4, "HSE06": 16.4, "DD-r²SCAN": 15.3}, "slopes_of_the_barrier": {"meV_per_%_of_biaxial_strain": {"(0 0 1), (1 0 0)": {"r²SCAN": -76, "HSE06": -81, "DD-r²SCAN": -78}, "(0 1 0)": {"r²SCAN": -26, "HSE06": -29, "DD-r²SCAN": -26}}, "meV_per_%_of_strain_under_uniaxial_stress": {"[1 1 0], [0 1 1]": {"r²SCAN": -9, "HSE06": -12, "DD-r²SCAN": -10}, "[1 -1 0], [0 1 -1]": {"r²SCAN": -65, "HSE06": -67, "DD-r²SCAN": -66}, "[1 0 -1]": {"r²SCAN": 42, "HSE06": 41, "DD-r²SCAN": 42}, "[1 0 1]": {"r²SCAN": -67, "HSE06": -69, "DD-r²SCAN": -67}}}, "classical_rates_with_an_assumed_prefactor_of_1e13_per_s": {"at_400_°C": {"log10_of_hops_per_s": {"r²SCAN": -0.4, "HSE06": -1.3, "DD-r²SCAN": -0.8}, "factor_at_1_GPa_of_pressure": {"r²SCAN": 0.19, "HSE06": 0.17, "DD-r²SCAN": 0.19}, "range_of_the_methods_in_decades": 0.8}}}, "agreement_of_the_methods": "Each of the defect's volumes and slopes has 3 methods. Of the 11 that aren't close to zero, they agree on every sign, and their range is a median 8% of the largest size.", "series_in_r²SCAN": {"hydrostatic_pressure": {"volume_change_%": [-1.5, 0.0, 1.5], "pressure_GPa": [0.83, 0.0, -0.77], "lowest_form": {"mean_distance_from_Zr_to_its_5_nearest_Sb_Å": [2.911, 2.925, 2.938], "mean_distance_from_an_empty_site_of_Ga_to_its_neighbours_Å": [2.45, 2.479, 2.508]}, "saddle": {"mean_distance_from_Zr_to_its_4_nearest_Sb_Å": [2.82, 2.825, 2.832], "mean_distance_from_an_empty_site_of_Ga_to_its_neighbours_less_any_that_has_left_its_site_Å": [2.508, 2.545, 2.583]}, "barrier_eV": [1.868, 1.792, 1.712]}, "biaxial_strain_on_(0 0 1)_unless_another_is_named": {"strain_%": [-2.0, -1.0, 0.0, 1.0, 2.0], "stress_GPa": [-1.99, -0.96, 0.0, 0.89, 1.71], "volume_change_per_unit_strain": 1.15, "lowest_form": {"plane": ["(0 0 1)", "(0 0 1)", null, "(0 1 0)", "(0 1 0)"], "mean_distance_from_Zr_to_its_5_nearest_Sb_Å": [2.895, 2.909, 2.925, 2.932, 2.94], "mean_distance_from_an_empty_site_of_Ga_to_its_neighbours_Å": [2.445, 2.462, 2.479, 2.504, 2.53]}, "saddle": {"plane": ["(0 1 0)", "(0 1 0)", null, "(0 0 1)", "(0 0 1)"], "mean_distance_from_Zr_to_its_4_nearest_Sb_Å": [2.818, 2.821, 2.825, 2.829, 2.834], "mean_distance_from_an_empty_site_of_Ga_to_its_neighbours_less_any_that_has_left_its_site_Å": [2.482, 2.514, 2.545, 2.574, 2.603]}, "barrier_eV": [1.812, 1.816, 1.792, 1.715, 1.627]}, "uniaxial_stress_along_[1 1 0]_unless_another_is_named": {"strain_%": [-1.0, 0.0, 1.0], "stress_GPa": [-0.92, 0.0, 0.87], "volume_change_per_unit_strain": 0.56, "lowest_form": {"direction": ["[1 1 0]", null, "[1 0 -1]"], "mean_distance_from_Zr_to_its_5_nearest_Sb_Å": [2.919, 2.925, 2.928], "mean_distance_from_an_empty_site_of_Ga_to_its_neighbours_Å": [2.471, 2.479, 2.492]}, "saddle": {"direction": ["[1 0 -1]", null, "[1 0 1]"], "mean_distance_from_Zr_to_its_4_nearest_Sb_Å": [2.825, 2.825, 2.83], "mean_distance_from_an_empty_site_of_Ga_to_its_neighbours_less_any_that_has_left_its_site_Å": [2.526, 2.545, 2.556]}, "barrier_eV": [1.753, 1.792, 1.726]}}, "run_times": ["r²SCAN relaxation and search for lower states of the perfect supercell, in the DFT code (256 atoms): 336 s on 32 vCPUs (Intel Xeon).", "r²SCAN relaxation and search for lower states, in the DFT code (255 atoms): 1,393 s on 32 vCPUs (AMD EPYC 9755).", "r²SCAN relaxations and searches for lower states under strain of the perfect supercell, in the DFT code, 6 runs (256 atoms): 1,083 to 1,959 s each on 32 vCPUs (AMD EPYC 9755, Intel Xeon 6975P-C).", "r²SCAN relaxations and searches for lower states under strain, in the DFT code (255 atoms): 11,310 s on 32 vCPUs (AMD EPYC 9755).", "r²SCAN saddle search and search for lower states, in the DFT code (255 atoms): 12,557 s on 32 vCPUs (Intel Xeon 6975P-C).", "r²SCAN saddle searches and searches for lower states under strain, in the DFT code (255 atoms): 10,822 s on 32 vCPUs (Intel Xeon 6975P-C).", "HSE06 relaxation and search for lower states of the perfect supercell, in the DFT code (256 atoms): 101 s on one H100.", "HSE06 relaxation and search for lower states, in the DFT code (255 atoms): 147 s on one H100.", "HSE06 saddle search and search for lower states, in the DFT code (255 atoms): 144 s on one H100.", "PBEsol relaxation and search for lower states of the perfect supercell, in the DFT code (256 atoms): 371 s on 32 vCPUs (AMD EPYC 9755).", "PBEsol relaxation and search for lower states, in the DFT code (255 atoms): 515 s on 32 vCPUs (Intel Xeon 6975P-C).", "PBEsol saddle search and search for lower states, in the DFT code (255 atoms): 5,238 s on 32 vCPUs (Intel Xeon 6975P-C).", "DD-r²SCAN relaxation and search for lower states of the perfect supercell, in the DFT code (256 atoms): 137 s on one H100.", "DD-r²SCAN relaxation and search for lower states, in the DFT code (255 atoms): 188 s on one H100.", "DD-r²SCAN saddle search and search for lower states, in the DFT code (255 atoms): 182 s on one H100."]}